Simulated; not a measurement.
{"formula": "SrSnO3", "space_group": "I4/mcm", "property": "point defect", "of": {"defect": "interstitial O"}, "method": {"name": "HSE06 supercell at one k-point, with the atoms held where r²SCAN left them after a search in PBEsol, and corrected for its size", "program": "VASP 6.6.1, with our DFT code for the band gap and the permittivities, and pydefect 0.10.1 for the correction", "known_error": "This sort of defect wasn't checked systematically, but donors' levels deeper than 0.1 eV were 0.3 eV from measured ones on average, and anion vacancies' 0.5 eV."}, "notes": ["Charges from +2 to −2 were calculated, in a supercell of 60 atoms whose images lie 9.9 Å apart. There, at one mean-value k-point, away from Γ, VASP relaxed 16 defect structures with PBEsol, and then, with r²SCAN, the best at each charge that the defect held. A relaxation stops, often at its first step in the second functional, once it is predicted to gain under 4 meV more in the first or 8 meV in the second, and that gain is counted. One that runs out of steps may have up to 50 meV left. The size correction (after Kumagai and Oba) uses a static permittivity of 15.2 to 18.8 by axis.", "Each charge's spin was chosen in PBEsol, at a k-point that splits degenerate levels, so a higher one may be the true one. Only its likeliest places were calculated, so a lower one may have been missed. Only the nearest neighbours are listed, so longer bonds may be left out.", "The remaining notes are on the crystal's structure and ground state.", "A real form can lie above another if it is made at high pressure or temperature. DFT can also misrank two forms, as r²SCAN puts rutile above anatase, and hcp Co above bcc.", "The gap in r²SCAN is typically 20 to 30% too narrow, by our tests."], "caution": "Some of these results are doubtful; see the notes after them.", "values": {"host_band_gap_eV": 3.48, "stable_charges": [1, 0, -2], "further_charges_may_be_stable": true, "transition_levels": [{"charges": "+1/0", "above_valence_band_eV": 0.37, "below_conduction_band_eV": 3.11}, {"charges": "0/-2", "above_valence_band_eV": 3.1, "below_conduction_band_eV": 0.37}]}, "structure": {"cell": {"a": 5.675, "c": 8.225}, "sites": [["Sr", "4b", 0, 0.5, 0.25], ["Sn", "4c", 0, 0, 0], ["O", "4a", 0, 0, 0.25], ["O", "8h", 0.1979, 0.6979, 0]], "relaxed_in": "r²SCAN", "starting_structure": "a calculated one from the Materials Project"}, "ground_state": {"method": "r²SCAN", "program": "our DFT code", "energy_above_hull_meV_per_atom": 7, "magnetic_order": "none"}, "notes_on_the_results": {"notes": ["VASP then ran HSE06 on five of the defect's structures and on the perfect cell, with the atoms held. Those are the states that were stable in r²SCAN or might become so, and the hybrid hasn't tested any other charge. The valence-band top is the perfect cell's highest level, moved by r²SCAN's step from its k-point to the true top, and the gap of 3.5 eV is HSE06's by our DFT code. These values leave out spin–orbit coupling, which hardly changes the ground state's gap.", "The study in r²SCAN has these doubts. At a charge of +2, but for the move of the valence-band top to HSE06's, holes are bound hardly more deeply than in the perfect crystal, if at all, and may lie on the host. So that charge isn't counted. Whether a charge more positive than +1 is stable isn't known, since that turns on an energy that this method can't give. The hybrid ran only on its structures, so a level beside a charge of +2 isn't settled here either.", "As the Fermi level rises through the gap, the defect's charge goes from +1 to 0, then −2. (+1/0) lies 0.37 eV above the valence-band top and 3.11 eV below the conduction-band bottom. (0/−2) lies 3.10 eV above the valence-band top and 0.37 eV below the conduction-band bottom. It takes more than one electron at once (negative U), and there the charge −1 lies 0.44 eV higher.", "Counting from the valence-band top, the study from r²SCAN's energies, in the same gap, has (+2/+1) at 0.08 eV; (+1/0) at 0.73 eV; (0/−2) at 2.97 eV. Not all of that study's levels are settled.", "At a charge of −2, it has 2 Sn at 2.08 to 2.15 Å, 2 Sr at 2.31 to 2.40 Å and 2 O at 2.39 to 2.54 Å, and one O atom has moved 1.2 Å away from it. At a charge of 0, it has 1 O at 1.47 Å, and one O atom has moved 0.8 Å away from it. At a charge of +1, with one unpaired electron and 73% of the atoms' spin on two O, it has 1 O at 1.39 Å, and one O atom has moved 0.7 Å away from it.", "At a charge of +1, HSE06 leaves a force of 2.8 eV/Å, net of any in the perfect cell, on an atom, so that state might gain up to some tenths of an eV by relaxing.", "HSE06 often makes so wide a gap too narrow, by a few tenths of an eV or, in the widest, by over 2 eV, so levels may lie further from one edge or both than is given, and one just inside the true gap may be missed.", "The remaining notes are on the crystal's structure and ground state.", "The crystal lies 7 meV per atom above another structure of this formula, a measured one (COD 9014162) in space group Pnma."]}, "run_times": {"this_property": ["Our DFT code, HSE06 single point with band energies (10 atoms, 75 k-points, bands at 3 k-points): 27 s on 16 vCPUs (AMD EPYC).", "Our DFT code, r²SCAN single point with band energies (10 atoms, 5×5×5 k-mesh, bands at 4 k-points): 6 s on 4 vCPUs (AMD EPYC).", "Our DFT code, r²SCAN DFPT Γ-point phonons, permittivity and Born charges with their ground state (10 atoms, 5×5×5 k-mesh, further k-points of its own for the field's response): 19 s on 16 vCPUs (AMD EPYC).", "pydefect, finite-size charge corrections, 19 runs: 2 to 3 s each on 4 vCPUs, summing to 52 s.", "Its runs, timed or not, include those on the perfect crystal, and the semilocal search for the defect's structures."]}}